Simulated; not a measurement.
{"formula": "Cu2HgI3Br", "space_group": "Cm", "property": "orbital make-up of the electronic states", "method": {"name": "r²SCAN+rVV10, with Löwdin's projections of the states", "program": "our DFT code", "known_error": "In our tests on 61 crystals, our DFT code and VASP agreed within 0.05 eV on a centre and 1 point on a share nine times in ten, but another choice of orbitals often changes a share by 10 to 60% of itself, and typically moves a centre by 0.1 eV, or by 0.3 for an early metal's d and 0.7 for a metal's p."}, "notes": ["Our DFT code projects the states on free atoms' orbitals, made orthogonal by Löwdin's method, and our own script averages over energy, so counts and shares are approximate.", "A shell's centre is the mean energy of the middle 80% of its filled states, over all its element's atoms, and its marks are the means around their 10% and 90% points. Its count includes its share of the bonds, so a formally empty shell has one too.", "Energies are from the valence-band top, and states are counted down to −12 eV, or −17 for Hg 5d, I 5p and Br 4p. A shell may have gaps between its marks, so its centre is a mean and needn't be a level. Weight in a distant band can pull a mark far out, and the centre too.", "The shares of the highest filled and the lowest empty state are means over any states that are degenerate with them. Those within 0.3 eV can differ, since a flatter band nearby can outweigh that state.", "These states are calculated without spin–orbit coupling, which would split Br 4p, Hg 5d and I 5p.", "The remaining notes are on the crystal's structure and ground state.", "r²SCAN binds monovalent Cu in halides too weakly against divalent Cu and the metal, by 0.3 to 0.5 eV for each Cu atom in our tests against measurement. So it makes the real CuCl, CuBr and CuI unstable, and halides with less Cu too stable.", "r²SCAN+rVV10 puts Cu's and Ag's filled d levels too high, so such a compound's gap is typically 1 to 2 eV too narrow, and can close."], "caution": "Some of these results are doubtful; see the notes after them.", "structure": {"cell": {"a": 8.392, "b": 8.389, "c": 7.351, "beta": 123.77}, "sites": [["Cu", "4b", 0, 0.2446, 0], ["Hg", "2a", 0.0033, 0, 0.5073], ["I", "2a", 0.4071, 0, 0.7636], ["I", "4b", 0.3701, 0.2252, 0.2452], ["Br", "2a", 0.8757, 0, 0.7789]], "relaxed_in": "r²SCAN+rVV10", "starting_structure": "a calculated one from the Open Quantum Materials Database"}, "values": {"filled_shells": {"Cu 3d": {"electrons_per_atom": 9.9, "centre_eV": -1.34, "lower_mark_eV": -3.2, "upper_mark_eV": -0.5}, "Hg 5d": {"electrons_per_atom": 10.0, "centre_eV": -7.28, "lower_mark_eV": -7.4, "upper_mark_eV": -6.2}, "I 5p": {"electrons_per_atom": 5.4, "centre_eV": -3.23, "lower_mark_eV": -5.3, "upper_mark_eV": -0.8}, "Br 4p": {"electrons_per_atom": 5.5, "centre_eV": -3.74, "lower_mark_eV": -5.5, "upper_mark_eV": -1.4}}, "shares_within_0.3_eV_of_the_valence_band_top_percent": {"Cu 3d": 56, "I 5p": 34, "Br 4p": 7, "Hg 5d": 1, "the rest": 2}, "shares_within_0.3_eV_of_the_conduction_band_bottom_percent": {"I 5p": 31, "Br 4p": 6, "Cu 3d": 3, "the rest": 59}, "shares_of_the_highest_filled_state_percent": {"Cu 3d": 50, "I 5p": 41, "Br 4p": 7, "Hg 5d": 1, "the rest": 1}, "shares_of_the_lowest_empty_state_percent": {"I 5p": 27, "Br 4p": 5, "Cu 3d": 1, "the rest": 67}}, "ground_state": {"method": "r²SCAN+rVV10", "program": "our DFT code", "energy_above_hull_meV_per_atom": 19, "magnetic_order": "none"}, "notes_on_the_results": {"notes": ["The rest of the states lies in shells that aren't named, such as most elements' outer s, or in no orbital, as between the atoms. At the conduction-band bottom it is so large that the named shells are a poor description. Most metals' empty p shells aren't projected on, so their neighbours' counts and shares take in part of that weight."]}, "run_times": {"this_property": ["Our DFT code, r²SCAN+rVV10 single point with density of states (7 atoms, 180 k-points, 1,089-point k-mesh for the density of states): 66 s on 16 vCPUs (Intel Xeon)."]}}